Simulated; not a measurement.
{"formula": "RhAg7", "space_group": "Fm-3m", "property": "electric field gradients and quadrupole couplings", "method": {"name": "r²SCAN", "program": "dft", "known_error": "In our tests on 74 crystals, 83 quadrupole couplings of various elements lay typically 10% from the measured ones, and within 25% four times in five, though small ones can be far off."}, "notes": ["The gradients are for atoms at rest. Vzz is the tensor's principal value of largest size. A site's number counts its element's sites in the structure's order."], "structure": {"cell": {"a": 8.123}, "sites": [["Rh", "4a", 0, 0, 0], ["Ag", "4b", 0.5, 0.5, 0.5], ["Ag", "24d", 0, 0.25, 0.25]], "relaxed_in": "r²SCAN", "starting_structure": "a calculated one from the Alexandria database"}, "values": {"sites": {"Rh": {"Vzz_1e21_V_per_m2": 0.0}, "Ag1": {"Vzz_1e21_V_per_m2": 0.0}, "Ag2": {"Vzz_1e21_V_per_m2": -4.12, "asymmetry": 0.2, "Vzz_axis": "along ⟨110⟩ (towards a neighbouring Rh)"}}}, "ground_state": {"method": "r²SCAN", "program": "dft", "energy_above_hull_meV_per_atom": 83, "magnetic_order": "none"}, "notes_on_the_results": {"notes": ["By Löwdin's projections, Ag2's d orbitals hold 9.87 electrons, and dxy + dx²−y² − (dxz + dyz)/2 − dz² is +0.01, with z along the axis of Vzz. These counts move charge from anions to cations, so they compare only between sites with like neighbours, and to about 0.03 electron. A positive imbalance makes Vzz more positive, but uneven p orbitals, which aren't counted, often outweigh it."]}, "run_times": {"this_property": ["r²SCAN single point with electric field gradients, 2 runs (8 atoms): 27 s (11×11×11 k-mesh) and 41 s (14×14×14 k-mesh) on 4 vCPUs (Intel Xeon).", "r²SCAN single point (8 atoms, 9×9×9 k-mesh): 31 s on 4 vCPUs (Intel Xeon).", "Together these used 6.6 vCPU-minutes."]}}